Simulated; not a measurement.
{"formula": "Ni12IrZn3", "space_group": "P4/mmm", "property": "relaxed structure and formation energy", "method": {"name": "r²SCAN", "program": "dft", "known_error": "On magnetic metals in our tests, it missed measured formation enthalpies by 0.08 eV per atom and volumes by 2% on average. Its competing phases and elements may have used any of our builds. Put on one zero, their energies agreed within 0.13 meV per atom in nine of ten, but about one magnetic run in fifty ended in another state."}, "notes": ["A learned potential took the relaxation's first steps, and DFT finished it. No distortion of lower symmetry was looked for, except any that an order of spins or orbitals brings, so the crystal may be unstable against one.", "The values with spin–orbit coupling rest on a further run, with no atom moved and the spins started along c. All the others leave it out.", "The hull is built from a list of measured and predicted phases of these elements, in the same method. Most of those were relaxed by a learned potential and then loosely by DFT, which in a few left the potential's cell as it was.", "In our tests the cohesive energies of 22 transition metals missed by 0.4 eV per atom on average, and a compound carries its elements' errors in proportion.", "The states at the Fermi level are averaged over about 0.1 eV.", "A label such as Ni1 counts that element's sites, in the structure's order.", "The formation energy is relative to ferromagnetic fcc Ni, fcc Ir and hcp Zn.", "Our list of phases has no other structure of this formula, so none was compared.", "The magnetic orders were compared without spin–orbit coupling, which is strong on Ir, and can change which is lowest.", "r²SCAN can give a metal moments that are too large, or that the real one lacks, and can choose the wrong order."], "structure": {"cell": {"a": 3.563, "c": 14.061}, "sites": [["Ni", "1a", 0, 0, 0], ["Ni", "1b", 0, 0, 0.5], ["Ni", "2g", 0, 0, 0.2514], ["Ni", "4i", 0, 0.5, 0.1272], ["Ni", "4i", 0, 0.5, 0.376], ["Ir", "1c", 0.5, 0.5, 0], ["Zn", "1d", 0.5, 0.5, 0.5], ["Zn", "2h", 0.5, 0.5, 0.2537]], "relaxed_in": "r²SCAN", "before_relaxation": {"source": "a calculated one from the Alexandria database", "space_group": "P4/mmm", "cell": {"a": 3.589, "c": 14.281}, "sites": [["Ni", "1a", 0, 0, 0], ["Ni", "1b", 0, 0, 0.5], ["Ni", "2g", 0, 0, 0.2514], ["Ni", "4i", 0, 0.5, 0.1265], ["Ni", "4i", 0, 0.5, 0.3758], ["Ir", "1c", 0.5, 0.5, 0], ["Zn", "1d", 0.5, 0.5, 0.5], ["Zn", "2h", 0.5, 0.5, 0.2529]]}}, "values": {"formation_energy_eV_per_atom": -0.083, "energy_above_hull_meV_per_atom": 15, "cohesive_energy_eV_per_atom": 4.29, "band_gap_eV": 0.0, "states_at_fermi_level_per_eV_per_atom": 0.78, "unenhanced_sommerfeld_coefficient_mJ_per_K2_per_mol_of_atoms": 1.83, "density_g_per_cm3": 10.17, "volume_Å3_per_atom": 11.15, "magnetic_order": "ferromagnetic", "kind_of_order_is_decided_in_this_method": true, "net_moment_μB_per_formula_unit": 6.79, "formation_energy_with_spin_orbit_eV_per_atom": -0.086, "band_gap_with_spin_orbit_eV": 0.0, "states_at_fermi_level_with_spin_orbit_per_eV_per_atom": 0.77, "dimensions_of_bonding": 3, "is_polar": false, "nearest_neighbours_Å": {"Ni–Zn": 2.48, "Ni–Ni": 2.49, "Ni–Ir": 2.52}, "neighbours": {"Ni1": "4 Ir at 2.52 Å and 8 Ni at 2.52 Å [cuboctahedron]", "Ni2 and Ni3": "8 Ni at 2.49 to 2.50 Å and 4 Zn at 2.52 Å [cuboctahedron]", "Ni4": "8 Ni (2 at 2.50 and 6 at 2.52 Å), 2 Zn at 2.52 Å and 2 Ir at 2.52 Å [cuboctahedron]", "Ni5": "4 Zn (2 at 2.48 and 2 at 2.49 Å) and 8 Ni (2 at 2.49, 2 at 2.50 and 4 at 2.52 Å) [cuboctahedron]", "Ir": "12 Ni at 2.52 Å [cuboctahedron]", "Zn1 and Zn2": "12 Ni at 2.48 to 2.52 Å [cuboctahedron]"}, "shortest_distances_of_other_pairs_Å": {"Zn–Zn": 3.46, "Ir–Ir": 3.56, "Ir–Zn": 3.57}, "lowest_mixture_of_other_formulas": [{"formula": "Ni", "share_of_atoms": 0.5}, {"formula": "NiZn", "space_group": "P4/mmm", "share_of_atoms": 0.375, "formation_energy_eV_per_atom": -0.254, "structure_is_from": "the Materials Project"}, {"formula": "NiIr", "space_group": "I4_1/amd", "share_of_atoms": 0.125, "formation_energy_eV_per_atom": -0.021, "structure_is_from": "Alexandria"}], "energy_above_that_mixture_meV_per_atom": 15}, "notes_on_the_results": {"notes": ["The relaxed crystal is itself among the listed phases, one from Alexandria."]}, "run_times": {"relaxation_and_ground_state": ["The learned potential PET-OMat, first guess at the structure, which DFT may not use (16 atoms): 8 s on 4 vCPUs (Intel Xeon).", "r²SCAN single point, 35 runs (16 atoms): from 27 s (196 k-points, light settings) to 2.1 min (196 k-points, spin-polarised, light settings) on 4 vCPUs (Intel Xeon), summing to 32 min.", "r²SCAN single point, 19 runs (spin-polarised): from 9 s (16 atoms, 196 k-points, light settings) to 54 s (32 atoms, 100 k-points, light settings) on 16 vCPUs, summing to 10 min.", "r²SCAN relaxation, 4 runs (16 atoms, spin-polarised): from 15 s (256 k-points, 6 steps) to 37 s (1,176 k-points, 5 steps) on 16 vCPUs (AMD EPYC), summing to 99 s.", "r²SCAN single point with band energies (16 atoms, 1,176 k-points, bands at 141 k-points, spin-polarised): 2.3 min on 16 vCPUs (Intel Xeon).", "r²SCAN single point with density of states (16 atoms, 98 k-points, 784-point k-mesh for the density of states, spin-polarised): 16 s on 16 vCPUs (AMD EPYC).", "r²SCAN+SOC single point with density of states (16 atoms, 98 k-points, 784-point k-mesh for the density of states): 49 s on 16 vCPUs (AMD EPYC).", "Together these used 6.3 vCPU-hours."]}}